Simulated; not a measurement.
{"formula": "Fe", "space_group": "Im-3m", "property": "sound speeds, the Debye temperature, and rough estimates of the thermal conductivity", "method": {"name": "Christoffel's equation for sound, starting from the crystal as relaxed in PBEsol", "program": "dft", "run_in": "PBEsol", "by_quantity": ["Debye temperature, longitudinal speed of sound, transverse speed of sound: PBEsol, from the elastic constants"], "in_general": "The elastic constants, from strained cells in the ground state's own method, give the speeds and the Debye temperature. Cahill's model gives the conductivity of a glass, and Slack's formula a rough one for the crystal, with no scattering calculated and the anharmonicity guessed from Poisson's ratio. In our test on 51 measured crystals, with r²SCAN's elastic constants, Slack's was typically off by a factor of 2.6, either way. The ground state's own program gives the stresses. Our own scripts fit the elastic constants to them, and apply the published formulas."}, "values": {"longitudinal_sound_speed_of_a_polycrystal_in_km/s": 6.57, "shear_sound_speed_of_a_polycrystal_in_km/s": 3.53, "Debye_mean_of_the_sound_speeds_in_km/s": 3.92, "highest_sound_speed_in_any_direction_in_km/s": 6.88, "lowest_sound_speed_in_any_direction_in_km/s": 2.98, "acoustic_impedance_of_a_polycrystal_in_MRayl": 56.3, "Debye_temperature_from_the_elastic_constants_in_K": 527, "least_lattice_thermal_conductivity_at_300_K_by_Cahill's_model_in_W/(m_K)": 1.26, "lattice_thermal_conductivity_at_300_K_by_Slack's_formula_in_W/(m_K)": null}, "structure": {"cell": {"a": 2.787}, "sites": [["Fe", "2a", 0, 0, 0]], "relaxed_in": "PBEsol", "starting_structure": "a measured one from the Crystallography Open Database"}, "notes_on_the_results": {"notes": ["Sound, from the elastic constants by the DFT code's PBEsol: in a polycrystal 6.57 km/s lengthwise and 3.53 in shear, from a bulk modulus of 227 GPa, a shear modulus of 107 GPa and a density of 8.57 g/cm³. Its acoustic impedance is 56.3 MRayl.", "The three waves' speeds in km/s are 6.20, 3.95 and 3.95 along a. Over all directions they range from 2.98 to 6.88.", "Debye temperature: 527 K, from a mean speed of 3.92 km/s, which is over the single crystal's directions and weights the slowest waves most.", "Cahill's model gives 1.26 W/(m K) at 300 K for the conductivity that its lattice would have as a glass, which is roughly the least that it could have.", "In PBEsol it is a metal, whose electrons carry and scatter heat, so Slack's estimate is left out."]}, "run_times": {"this_calculation": ["PBEsol relaxation in a fixed cell for the elastic constants, 2 runs (1 atom, 34×34×34 k-mesh, spin-polarised, 1 step): 11 to 27 s each on 16 vCPUs (AMD EPYC).", "PBEsol relaxation in a fixed cell for the elastic constants (1 atom, 34×34×34 k-mesh, spin-polarised, 1 step): 9 s on 4 vCPUs (Intel Xeon).", "Together these used 11 vCPU-minutes."]}}